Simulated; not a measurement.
{"step": "MoO(OH)* + H* → MoO* + H2O*", "face": "Mo(110)", "about": "Part of a network of reactions for the thermal atomic layer deposition of Mo on itself. The slab was cut from the crystal at rev-vdW-DF2's lattice (a = 3.149 Å), and is 6.7 Å thick, with its lowest 50% of atoms held. In rev-vdW-DF2's tests of this slab with Cl, CO and an adatom, a finer k-mesh than the energies' moved an energy of adsorption by up to 0.03 eV (1.5%), a wider cell (where the site was the same) by 0.02 eV (0.8%), and more held layers by 0.02 eV (0.9%), where the percentages are of those energies' mean size. ", "method": "Plane-wave PAW DFT in our DFT code. rev-vdW-DF2 made the structures and vibrations, from starts that learned potentials proposed, and r²SCAN+rVV10, optB88-vdW and RPBE are single points on those structures. optB88-vdW is close kin to rev-vdW-DF2, so their agreement shows little, and RPBE has no dispersion, so it binds large fragments too weakly. A star marks what is adsorbed. Each fragment is alone in its cell on a clean face, where a film that grows is crowded and rough. Energies are electronic, with no zero-point energy unless they say so. The slab is Mo64, with its lowest 32 atoms held, in a cell of 1.12 nm² by 22.5 Å, with a dipole correction. Its k-mesh is 2×2 shifted for structures and 3×3 for energies, which are extrapolated from a Gaussian smearing of 0.2 eV. Each energy had a search for lower electronic states. rev-vdW-DF2's also tested for a magnet, and the other methods have spin only where it found one. Wavenumbers are with the slab held still, so by the reduced mass the stretch of a bond to one of its atoms is too low, by up to about half where that atom is much the lighter. Reactants and products are each at their lowest found, and apart, from runs that aren't among those timed here. Atoms count as bonded within 1.22 times the sum of their covalent radii plus 0.1 Å, and hollows of different stacking aren't told apart.", "search": "The learned potential PET-MAD began 18 scans and 40 guesses with the bonds half made, and refined the lowest. Another learned potential climbed from 32 copies of the lowest tops. DFT tried 2 of the lowest paths, and a lower one may exist. Moves between sites and conformers are taken to be faster than the step. One calculator jumped between all these structures, which is the likely cause of any warning on its trajectory's energy.", "known_errors": ["Against 15 barriers of small molecules on Ru, Rh, Ir and NiAl, derived from measurements (three are those of functionals that match molecular beams, one of them RPBE), the mean absolute error was 0.41 eV (46% of the mean size) in rev-vdW-DF2, 0.50 (55%) in r²SCAN+rVV10, 0.35 (39%) in optB88-vdW and 0.16 (18%) in RPBE. On average rev-vdW-DF2 put the 7 from the gas 0.56 eV (77%) too low, the 5 splittings on the surface 0.29 eV (31%) too low and the 3 recombinations 0.28 eV (22%) too high. In rev-vdW-DF2, 29 differences between them of over 0.2 eV (0.87 on average) were 58% off, and 86% had the right sign. So rev-vdW-DF2 missed our pass mark (0.2 eV and 25%, with differences under 50% off and 85% right in sign). RPBE met it. Trends between faces are barely tested. No measured case had a halogen, a precursor or a large ligand, or was on Mo or a silicide.", "In all 26 whole reactions that were checked against tabulated enthalpies (of metal halides, carbonyls and RuO₄), all four methods put the way from the gaseous precursor to the film too far uphill, by a mean 1.6 to 1.9 eV a molecule (47% to 57% of the mean size). Their spread doesn't show this error, and how it's shared among the steps is unknown.", "A random 162 steps were searched again on PET-MAD alone, about three times as hard and from another seed. In rev-vdW-DF2 its top was over 0.1 eV lower (about 14% of a typical barrier) in 24, and that much higher in 11. Only 10 of the lower ones were converged saddles that lead to the products, and those were at most 0.5 eV lower.", "As a test of the program alone, VASP made r²SCAN+rVV10 single points on the same structures for 1099 steps of smaller fragments without spin. Its barriers differed from our DFT code's by a mean 0.004 eV (0.6% of their mean size), and by at most 0.03."], "outcome": "The top is a saddle that was converged on DFT's forces, with a negative curvature along its mode. DFT relaxations from its two sides gave the structures before and after it. Those could stop at 0.05 eV/Å, so either may be a shelf and no true minimum. It's the highest point of a path of several stages, not all of which DFT followed.", "top_above_the_reactants_eV": {"rev-vdW-DF2": 1.88, "r²SCAN+rVV10": 1.96, "optB88-vdW": 1.9, "RPBE": 1.79, "range": "0.17 eV, 9% of their mean size (0.08 eV without RPBE)"}, "reaction_energy_eV": {"rev-vdW-DF2": 1.61, "r²SCAN+rVV10": 1.68, "optB88-vdW": 1.62, "RPBE": 1.44, "range": "0.24 eV, 15% of their mean size (0.07 eV without RPBE)", "signs": "agree"}, "rates": {"about": "By transition-state theory, at kT/h over the highest in free energy of the top and the two sides, with no tunnelling, diffusion or count of equivalent paths. Where two fragments meet, a constant is per site, and is to be multiplied by both coverages. The adsorbate's atoms vibrate harmonically on a rigid slab, with imaginary modes and those under 50 cm⁻¹ raised to that, which understates the entropy of what is loosely bound.", "°C": [200, 300, 400], "forward": {"rev-vdW-DF2_zero_point_change_to_the_top_eV": 0.07, "rev-vdW-DF2_prefactor_over_the_top_at_300_°C_per_s": "4.7e+13", "log10_rate_constant_per_s": {"rev-vdW-DF2": [-7.2, -3.5, -0.9], "r²SCAN+rVV10": [-8.1, -4.2, -1.5], "optB88-vdW": [-7.3, -3.6, -1.0], "RPBE": [-6.2, -2.7, -0.2], "range": [1.9, 1.5, 1.3], "range_without_RPBE": [0.9, 0.7, 0.6]}}, "backward": {"rev-vdW-DF2_zero_point_change_to_the_top_eV": -0.03, "rev-vdW-DF2_prefactor_over_the_top_at_300_°C_per_s": "1.7e+12", "log10_rate_constant_per_s": {"rev-vdW-DF2": [9.7, 10.1, 10.5], "r²SCAN+rVV10": [9.5, 10.0, 10.4], "optB88-vdW": [9.6, 10.1, 10.4], "RPBE": [8.8, 9.4, 9.8], "range": [0.9, 0.7, 0.7], "range_without_RPBE": [0.2, 0.1, 0.1]}}}, "in_rev-vdW-DF2": {"apart": {"MoO(OH)*": "Mo to 4 Mo; O to 1 Mo; O to 3 Mo", "H*": "H to 3 Mo", "MoO*": "Mo to 4 Mo; O to 3 Mo", "H2O*": "O to 1 Mo"}, "along_the_path": {"before": {"eV_against_the_top_on_the_structures_mesh": -0.79, "parting_Mo1–O2_Å": 2.21, "forming_O2–H5_Å": 0.98, "bonded": "Mo to 4 Mo; O to 3 Mo"}, "top": {"eV_against_the_top_on_the_structures_mesh": 0.0, "parting_Mo1–O2_Å": 3.47, "forming_O2–H5_Å": 0.99, "bonded": "Mo to 4 Mo; O to 1 Mo; O to 3 Mo"}, "after": {"eV_against_the_top_on_the_structures_mesh": -0.08, "parting_Mo1–O2_Å": 3.72, "forming_O2–H5_Å": 0.98, "bonded": "Mo to 4 Mo; O to 2 Mo; O to 3 Mo"}}, "at_the_top": {"bonds_to_the_slab_Å": {"Mo1–Mo(s)": [2.41, 2.45, 2.81, 2.81], "O2–Mo(s)": [2.41], "O4–Mo(s)": [2.12, 2.13, 2.15]}, "own_bonds_Å": {"O2–H3": 0.98, "Mo1–O4": 2.14, "O2–H5": 0.99}, "bader_charge_e": -0.99, "bader_charges_e": {"Mo1": 0.22, "O2": -1.2, "H3": 0.56, "O4": -1.12, "H5": 0.55}, "work_function_eV": {"clean": 4.84, "with_it": 4.11}, "d_band_centre_of_the_bonded_atoms_when_clean_eV": -0.21, "largest_move_of_a_slab_atom_Å": 0.18, "wavenumbers_cm-1": "168i 86 109 132 184 212 251 313 327 347 432 455 1463 3316 3509", "structure_Å": "Mo1 0.00 0.00 1.83; O2 3.13 -1.46 2.22; H3 3.55 -0.67 2.62; O4 -2.05 -0.42 1.39; H5 3.69 -2.26 2.41; Mo(s) 1.87 -1.29 0.17; Mo(s) 0.99 1.27 0.04; Mo(s) -0.79 -1.42 0.00; Mo(s) -1.81 1.27 0.11; Mo(s) -3.56 -1.26 0.11"}}, "run_times": ["a search for a fragment's poses with the learned potential PET-MAD (68 atoms): 108 s on 16 vCPUs (AMD EPYC).", "a search for a step's saddles with the learned potential PET-MAD (69 atoms): 796 s on 16 vCPUs (AMD EPYC).", "rev-vdW-DF2 search for a saddle and its ends in our DFT code, with the learned potential PET-MAD choosing the steps (69 atoms): 659 s on 16 vCPUs (AMD EPYC).", "rev-vdW-DF2 relaxation of a slab in our DFT code (64 atoms): 29 s on 16 vCPUs (AMD EPYC).", "rev-vdW-DF2 single point on a slab in our DFT code, with a search for lower electronic states, 3 runs (64 to 69 atoms): 19 to 242 s each on 16 vCPUs (AMD EPYC).", "r²SCAN+rVV10 single point on a slab in our DFT code, with a search for lower electronic states, 2 runs (64 to 69 atoms): 110 to 123 s each on 16 vCPUs (AMD EPYC).", "optB88-vdW single point on a slab in our DFT code, with a search for lower electronic states, 2 runs (64 to 69 atoms): 37 s each on 16 vCPUs (AMD EPYC).", "RPBE single point on a slab in our DFT code, with a search for lower electronic states, 2 runs (64 to 69 atoms): 32 to 36 s each on 16 vCPUs (AMD EPYC).", "searches for saddles and their ends with a learned potential, and not DFT (69 atoms): 30 s on one shared H100.", "rev-vdW-DF2 force constants of an adsorbate by finite differences in our DFT code (69 atoms): 341 s on 16 vCPUs (AMD EPYC)."]}